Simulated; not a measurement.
{"formula": "SrY2Si6", "space_group": "P6/mmm", "property": "electric field gradients and quadrupole couplings", "method": {"name": "r²SCAN", "program": "dft", "known_error": "In our tests on 74 crystals, 83 quadrupole couplings of various elements lay typically 10% from the measured ones, and within 25% four times in five, though small ones can be far off."}, "notes": ["The gradients are for atoms at rest. Vzz is the tensor's principal value of largest size. A coupling is the size of eQVzz/h, for the isotope's tabulated quadrupole moment Q (Stone, IAEA, INDC(NDS)-0833, 2021)."], "caution": "Some of these results are doubtful; see the notes after them.", "values": {"sites": {"Sr": {"Vzz_1e21_V_per_m2": 1.04, "asymmetry": 0.0, "Vzz_axis": "along c", "isotope": "87Sr", "quadrupole_coupling_size_MHz": 7.68, "highest_NQR_line_MHz": 1.28}, "Y": {"Vzz_1e21_V_per_m2": -1.86, "asymmetry": 0.0}, "Si": {"Vzz_1e21_V_per_m2": -2.12, "asymmetry": 0.5}}}, "structure": {"cell": {"a": 7.109, "c": 4.142}, "sites": [["Sr", "1a", 0, 0, 0], ["Y", "2c", "1/3", "2/3", 0], ["Si", "6k", 0.3376, 0, 0.5]], "relaxed_in": "r²SCAN", "starting_structure": "a guess, made by putting other elements into a known structure and scaling its cell"}, "ground_state": {"method": "r²SCAN", "program": "dft", "energy_above_hull_meV_per_atom": 109, "magnetic_order": "none"}, "notes_on_the_results": {"notes": ["At Sr, a coarser mesh of k-points changes the gradient by 6%.", "At Y and Si, a coarser mesh of k-points may change the gradient by up to a quarter, or by 0.04 × 10²¹ V/m² where it is small."]}, "run_times": {"this_property": ["r²SCAN single point with electric field gradients (9 atoms, 2,880 k-points): 9 s on 16 vCPUs (AMD EPYC).", "r²SCAN single point with electric field gradients (9 atoms, 1,215 k-points): 13 s on 4 vCPUs (AMD EPYC).", "Together these used 3.3 vCPU-minutes."]}}